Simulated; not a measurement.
{"formula": "Rb2YBiTe4", "space_group": "P2/m", "property": "Bader charges", "method": {"name": "r²SCAN+rVV10, with Bader's analysis of the density", "program": "our DFT code", "known_error": "In our tests on over 100 crystals, our DFT code's and VASP's mean charges of an element differed by 0.01 e in the median, and by about 0.3 e at most, in perchlorates, where our DFT code's match a calculation with all the electrons."}, "notes": ["Sites are numbered by element in the order of the structure's list, and are given only where an element's atoms differ by 0.05 e or more.", "A Bader charge is not an oxidation state: in a salt it's usually smaller, and in an alloy it also counts how the atoms share the space.", "Our own script averages the atoms' charges, and gives any maximum of the density on a bond between two like atoms of a non-metal or metalloid to those atoms.", "The values leave out spin–orbit coupling.", "The remaining notes are on the crystal's structure and ground state.", "Without spin–orbit coupling, the gap in r²SCAN+rVV10 of a compound of Pb, Bi or Po can be far wider than the real one, as it is in PbTe and Bi₂Te₃.", "With spin–orbit coupling a gap in r²SCAN+rVV10 is usually too narrow, so it needn't be nearer the real one than the gap without."], "structure": {"cell": {"a": 7.885, "b": 4.522, "c": 8.824, "beta": 107.09}, "sites": [["Rb", "1a", 0, 0, 0], ["Rb", "1e", 0.5, 0.5, 0], ["Y", "1f", 0, 0.5, 0.5], ["Bi", "1g", 0.5, 0, 0.5], ["Te", "2m", 0.2301, 0, 0.7021], ["Te", "2n", 0.2607, 0.5, 0.2959]], "relaxed_in": "r²SCAN+rVV10", "starting_structure": "a calculated one from the Alexandria database"}, "values": {"mean_charges_e": {"Rb": 0.77, "Y": 1.89, "Bi": 0.91, "Te": -1.09}, "charges_of_unlike_sites_e": {"Te1": -1.17, "Te2": -1.0}, "mean_basin_volumes_Å3": {"Rb": 29.9, "Y": 16.8, "Bi": 26.6, "Te": 49.4}}, "ground_state": {"method": "r²SCAN+rVV10", "program": "our DFT code", "energy_above_hull_meV_per_atom": 3, "magnetic_order": "none"}, "run_times": {"this_property": ["Our DFT code, r²SCAN+rVV10 single point with Bader charges (8 atoms, 140 k-points): 49 s on 4 vCPUs (Intel Xeon)."]}}